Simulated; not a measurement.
{"formula": "Co3IrPt4", "space_group": "Pmma", "property": "relaxed structure and formation energy", "method": {"name": "r²SCAN", "program": "dft", "known_error": "On magnetic metals in our tests, it missed measured formation enthalpies by 0.08 eV per atom and volumes by 2% on average. Its competing phases and elements may have used any of our builds. Put on one zero, their energies agreed within 0.13 meV per atom in nine of ten, but about one magnetic run in fifty ended in another state."}, "notes": ["A learned potential took the relaxation's first steps, and DFT finished it. No distortion of lower symmetry was looked for, except any that an order of spins or orbitals brings, so the crystal may be unstable against one.", "The values with spin–orbit coupling rest on a further run, with no atom moved and the spins started along c. All the others leave it out.", "The hull is built from a list of measured and predicted phases of these elements, in the same method. Most of those were relaxed by a learned potential and then loosely by DFT, which in a few left the potential's cell as it was.", "In our tests the cohesive energies of 22 transition metals missed by 0.4 eV per atom on average, and a compound carries its elements' errors in proportion.", "The states at the Fermi level are averaged over about 0.1 eV.", "A label such as Co1 counts that element's sites, in the structure's order.", "The formation energy is relative to ferromagnetic fcc Co (lower in r²SCAN than its usual form), fcc Ir and fcc Pt.", "Our list of phases has no other structure of this formula, so none was compared.", "r²SCAN puts the magnetic metals Cr, Fe and Co too low in energy beside many of their compounds, so one that has been made can seem unstable, most of all where that element is among its competing phases. In our tests, the formation energies of CoSb, Co₂P, Zr₂Co, HfCo₂, FeGe, FeSi and Cr₃Si lay about 0.1 to 0.2 eV per atom above measured ones, but those of Pt's alloys with Cr or Fe (CrPt₃, FePt, FePt₃ and Fe₃Pt) lay about as far below.", "r²SCAN can give a metal moments that are too large, or that the real one lacks, and can choose the wrong order."], "structure": {"cell": {"a": 8.809, "b": 5.357, "c": 4.695}, "sites": [["Co", "2a", 0, 0, 0], ["Co", "2e", 0.25, 0, 0.3282], ["Co", "2f", 0.25, 0.5, 0.3206], ["Ir", "2b", 0, 0.5, 0], ["Pt", "4h", 0, 0.2472, 0.5], ["Pt", "4k", 0.25, 0.2502, 0.8348]], "relaxed_in": "r²SCAN", "before_relaxation": {"source": "a calculated one from the Alexandria database", "space_group": "Pmma", "cell": {"a": 8.844, "b": 5.404, "c": 4.693}, "sites": [["Co", "2a", 0, 0, 0], ["Co", "2e", 0.25, 0, 0.3295], ["Co", "2f", 0.25, 0.5, 0.3287], ["Ir", "2b", 0, 0.5, 0], ["Pt", "4h", 0, 0.2467, 0.5], ["Pt", "4k", 0.25, 0.2487, 0.8403]]}}, "values": {"formation_energy_eV_per_atom": -0.069, "energy_above_hull_meV_per_atom": 57, "cohesive_energy_eV_per_atom": 5.57, "band_gap_eV": 0.0, "states_at_fermi_level_per_eV_per_atom": 0.79, "unenhanced_sommerfeld_coefficient_mJ_per_K2_per_mol_of_atoms": 1.85, "density_g_per_cm3": 17.23, "volume_Å3_per_atom": 13.85, "magnetic_order": "ferromagnetic", "kind_of_order_is_decided_in_this_method": true, "net_moment_μB_per_formula_unit": 8.12, "formation_energy_with_spin_orbit_eV_per_atom": -0.063, "band_gap_with_spin_orbit_eV": 0.0, "states_at_fermi_level_with_spin_orbit_per_eV_per_atom": 0.77, "dimensions_of_bonding": 3, "is_polar": false, "nearest_neighbours_Å": {"Co–Pt": 2.64, "Pt–Pt": 2.65, "Co–Ir": 2.67}, "neighbours": {"Co1": "2 Ir at 2.68 Å, 2 Co at 2.69 Å and 8 Pt (4 at 2.69 and 4 at 2.70 Å) [cuboctahedron]", "Co2": "8 Pt (2 at 2.68, 4 at 2.69 and 2 at 2.73 Å) and 4 Co (2 at 2.68 and 2 at 2.69 Å) [anticuboctahedron]", "Co3": "8 Pt (2 at 2.64, 4 at 2.72 and 2 at 2.76 Å), 2 Ir at 2.67 Å and 2 Co at 2.68 Å [anticuboctahedron]", "Ir": "4 Co (2 at 2.67 and 2 at 2.68 Å) and 8 Pt (4 at 2.69 and 4 at 2.71 Å) [cuboctahedron]", "Pt1": "4 Pt (1 at 2.65 and 3 at 2.71 Å), 6 Co (2 at 2.69, 2 at 2.70 and 2 at 2.72 Å) and 2 Ir at 2.71 Å [cuboctahedron]", "Pt2": "6 Co at 2.64 to 2.76 Å, 4 Pt (2 at 2.68 and 2 at 2.71 Å) and 2 Ir at 2.69 Å [anticuboctahedron]"}, "lowest_mixture_of_other_formulas": [{"formula": "CoPt2", "space_group": "I4/mmm", "share_of_atoms": 0.675, "formation_energy_eV_per_atom": -0.152, "structure_is_from": "Alexandria"}, {"formula": "Co3Pt", "space_group": "P6_3/mmc", "share_of_atoms": 0.2, "formation_energy_eV_per_atom": -0.117, "structure_is_from": "the Materials Project"}, {"formula": "Ir", "share_of_atoms": 0.125}], "energy_above_that_mixture_meV_per_atom": 57}, "run_times": {"relaxation_and_ground_state": ["The learned potential PET-OMat, first guess at the structure, which DFT may not use (16 atoms): 17 s on 4 vCPUs (Intel Xeon).", "r²SCAN single point, 2 runs (16 atoms): 24 s (144 k-points, light settings) and 36 s (48 k-points, spin-polarised) on 4 vCPUs (Intel Xeon).", "r²SCAN single point, 27 runs (spin-polarised): from 13 s (16 atoms, 144 k-points, light settings) to 4.1 min (32 atoms, 72 k-points, light settings) on 16 vCPUs (Intel Xeon), summing to 38 min.", "r²SCAN relaxation, 3 runs (spin-polarised): from 43 s (16 atoms, 180 k-points, 5 steps) to 5.3 min (32 atoms, 96 k-points, 5 steps) on 16 vCPUs (Intel Xeon), summing to 11 min.", "r²SCAN single point with band energies (16 atoms, 392 k-points, bands at 195 k-points, spin-polarised): 94 s on 16 vCPUs (Intel Xeon).", "r²SCAN single point with density of states (16 atoms, 108 k-points, 864-point k-mesh for the density of states, spin-polarised): 73 s on 16 vCPUs (Intel Xeon).", "r²SCAN+SOC single point with density of states (16 atoms, 108 k-points, 864-point k-mesh for the density of states): 2.6 min on 16 vCPUs (Intel Xeon).", "Together these used 15 vCPU-hours."]}}